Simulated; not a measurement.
{"fragment": "cyclo[CH2CH2CH2CH2CH2CH]", "formula": "C6H11", "face": "C54-TiSi₂(111)", "about": "Part of a network of reactions for the thermal atomic layer deposition of TiSi2 on itself. The slab was cut from the crystal at rev-vdW-DF2's lattice (a = 4.805, b = 8.267, c = 8.541 Å), and is 6.9 Å thick, with its lowest 42% of atoms held and Si outermost. In rev-vdW-DF2 it had the lowest surface energy of 26 endings of 9 low-index faces that aren't polar, each in its smallest cell, at chemical potentials midway between those of the film's equilibria with its two neighbouring solids. In rev-vdW-DF2's tests of this slab with Cl, CO and an adatom, a finer k-mesh than the energies' moved an energy of adsorption by up to 0.01 eV (1.1%), a wider cell (where the site was the same) by 0.006 eV (0.5%), and more held layers by 0.04 eV (3.5%), where the percentages are of those energies' mean size. The film is taken to be this form of the crystal, though it may grow in another, or be amorphous.", "method": "Plane-wave PAW DFT. rev-vdW-DF2 made the structures and vibrations, from starts that learned potentials proposed, and r²SCAN+rVV10, optB88-vdW and RPBE are single points on those structures. optB88-vdW is close kin to rev-vdW-DF2, so their agreement shows little, and RPBE has no dispersion, so it binds large fragments too weakly. A star marks what is adsorbed. Each fragment is alone in its cell on a clean face, where a film that grows is crowded and rough. Energies are electronic, with no zero-point energy unless they say so. The slab is Ti24Si48, with its lowest 30 atoms held, in a cell of 1.36 nm² by 25 Å, with a dipole correction. Its k-mesh is 2×2 shifted for structures and 3×3 for energies, which are extrapolated from a Gaussian smearing of 0.2 eV. Each energy had a search for lower electronic states. rev-vdW-DF2's also tested for a magnet, and the other methods have spin only where it found one. Free molecules and solids were relaxed in rev-vdW-DF2 too, in cells and meshes of their own, and each method has one cutoff for them and the slab. Atoms count as bonded within 1.22 times the sum of their covalent radii plus 0.1 Å, and hollows of different stacking aren't told apart. Wavenumbers are with the slab held still, so by the reduced mass the stretch of a bond to one of its atoms is too low, by up to about half where that atom is much the lighter.", "search": "The learned potential PET-MAD relaxed 112 starts, which were made by docking it at random sites. It then tried 96 changes to the lowest. Another learned potential relaxed 144 more starts. DFT relaxed 5 of the proposed structures.", "known_errors": ["Against 9 binding energies of H, O and small molecules on Ru, Rh and Ir, derived from measurements, the mean absolute error was 0.33 eV (29% of the mean size) in rev-vdW-DF2, 0.49 (43%) in r²SCAN+rVV10, 0.33 (29%) in optB88-vdW and 0.29 (25%) in RPBE. In rev-vdW-DF2, all of them were too strong. RPBE's error is mostly that of NH₃ and two alkanes, which it binds too weakly or not at all. In rev-vdW-DF2, 7 differences between them of over 0.2 eV (0.61 on average) were 25% off, and 100% had the right sign. So rev-vdW-DF2 missed our pass mark (0.2 eV and 25%, with differences under 50% off and 85% right in sign). Trends between faces are barely tested. No measured case had a halogen, a precursor or a large ligand, or was on Mo or a compound.", "A random 75 early fragments were searched again, about three times as hard and from another seed. In rev-vdW-DF2 that found a state over 0.1 eV lower (3% of a mean formation energy) in 6 of them, by at most 0.8 eV. The larger ones among them had had about 50 to 65 starts on PET-MAD, where later ones have 112."], "first_starts_that_became_something_else_on_PET-MAD": {"cyclo[CH2CH2CH2CH2CHCH]* + H*": 1}, "formation_energy_eV": {"reaction": "6 CH4(g) → cyclo[CH2CH2CH2CH2CH2CH]* + 6.5 H2(g)", "rev-vdW-DF2": 3.73, "r²SCAN+rVV10": 4.26, "optB88-vdW": 3.71, "RPBE": 5.5, "range": "1.79 eV, 42% of their mean size (0.55 eV without RPBE)", "signs": "agree"}, "in_rev-vdW-DF2": {"bonded": "C to 1 Si", "bonds_to_the_slab_Å": {"C1–Si(s)": [1.93]}, "own_bonds_Å": {"C1–C3": 1.54, "C3–C6": 1.53, "C6–C9": 1.53, "C9–C12": 1.53, "C1–C15": 1.53, "C12–C15": 1.53}, "bader_charge_e": -0.63, "bader_charges_e": {"C1": -0.65, "C3": 0.04, "C6": 0.05, "C9": 0.05, "C12": 0.04, "C15": 0.04}, "work_function_eV": {"clean": 4.68, "with_it": 4.27}, "largest_move_of_a_slab_atom_Å": 0.22, "poses_and_their_eV_above_it_on_the_structures_mesh": [["C to 1 Si", 0.0], ["C to 1 Si", 0.05], ["C to 1 Si", 0.09], ["C to 1 Si", 0.12]], "structure_Å": "C1 0.00 0.00 1.53; H2 0.77 0.75 1.18; C3 0.79 -0.98 2.43; H4 0.09 -1.73 2.84; H5 1.53 -1.54 1.83; C6 1.47 -0.22 3.57; H7 2.23 0.46 3.15; H8 2.01 -0.93 4.22; C9 0.46 0.59 4.39; H10 0.97 1.15 5.18; H11 -0.24 -0.11 4.89; C12 -0.34 1.54 3.50; H13 0.33 2.31 3.07; H14 -1.10 2.08 4.09; C15 -1.03 0.80 2.34; H16 -1.79 0.10 2.74; H17 -1.57 1.51 1.69; Si(s) -0.75 -0.97 0.04"}, "run_times": ["a search for a fragment's poses with the learned potential PET-MAD (89 atoms): 583 s on 16 vCPUs (AMD EPYC).", "relaxations with a learned potential, and not DFT (89 atoms): 25 s on one shared H100.", "rev-vdW-DF2 relaxation of a slab, 6 runs (72 to 89 atoms): 25 to 279 s each on 16 vCPUs (AMD EPYC).", "rev-vdW-DF2 single point on a slab, with a search for lower electronic states, 3 runs (72 to 89 atoms): 14 to 272 s each on 16 vCPUs (AMD EPYC).", "r²SCAN+rVV10 single point on a slab, with a search for lower electronic states, 2 runs (72 to 89 atoms): 85 to 107 s each on 16 vCPUs (AMD EPYC).", "optB88-vdW single point on a slab, with a search for lower electronic states, 2 runs (72 to 89 atoms): 27 to 60 s each on 16 vCPUs (AMD EPYC).", "RPBE single point on a slab, with a search for lower electronic states, 2 runs (72 to 89 atoms): 19 to 25 s each on 16 vCPUs (AMD EPYC).", "rev-vdW-DF2 force constants of an adsorbate by finite differences in the DFT code, 3 runs (89 atoms): 331 to 478 s each on 16 vCPUs (AMD EPYC)."]}